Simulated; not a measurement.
{"material": "amorphous Ti₄₉W₃₃Zr₁₈", "family": "amorphous metals", "design": {"base": "Ti", "second": "Zr", "second_percent": 18, "third": "W", "third_percent": 33, "fourth": null, "fourth_percent": 0}, "nominal_atomic_percent": {"Ti": 49.0, "W": 33.0, "Zr": 18.0}, "method": "The learned potential PET-MAD-S 1.6 cooled 6 melts of about 100 atoms (starting temperature 2200 to 2400 K) at 17 to 170 K/ps, with its pressure corrected to DFT's, to 45% of their starting temperature, and then to 300 K in a few ps. r²SCAN then relaxed each glass's atoms and volume at 0 K. So fast a quench leaves more disorder than a real glass has, and the composition may really crystallise or unmix. VASP then calculated the cells in r²SCAN at one k-point, without spin. A cell counts as relaxed if no force is over 0.15 eV/Å. A learned potential proposes how the ions follow a strain, and directions in which it slides are pinned. That can leave one cell's modulus a fifth too high. The moduli are Voigt's averages, an upper bound. Neighbours are counted within the mean of their solid-angle shells, and their means are over the atoms. The mean bond length averages each kind of bond's median. In the list of neighbours alone, the pairs of Zr with any metal are instead counted up to the first minimum in each pair's radial distribution function, pooled over our metallic glasses: 4.06 Å for Ti–Zr, 4.02 Å for W–Zr and 4.18 Å for Zr–Zr. Those minima are broad, and cutoffs that were 0.1 Å shorter would lower the count around Zr by 2%. The longest of those pairs needn't touch. The solid-angle shells leave out a large atom's furthest neighbours, so the mean coordination number is under this list's average of 13.0, and the mean bond length is shorter than it would be over this list's pairs. Counts up to those minima weren't in the check against measurements. The formation energy is from the elements' crystals and molecules, whose runs had their own cutoff and k-meshes, with no correction.", "check_against_measurements": {"summary": "Against measurements on amorphous metals, this method's mean error, and its root-mean-square error in a change, were: density 3% high and 9% (31 cases); Young's modulus 9% low and 17% (58 cases, and 2 with no value). Over amorphous materials of all sorts, they were 1% high and 2% for 50 bond lengths, and 1% high and 13% for 53 coordination numbers. No formation energy or thermal conductivity was compared. Magnetisations were compared almost only for alloys rich in Fe, Co and Ni. The spins start parallel, so a dilute alloy can keep a moment here and really be no ferromagnet, as Co₄₅Y₅₅ did, with 0.12 T.", "properties": {"density": {"bar": "missed, with an error in a change of 9%, against a bar of 5.5% and 80% for predicting no change", "least_change_taken_as_resolved": "10%"}, "Young's modulus": {"bar": "missed, with an error in a change of 17% (20% among films), against a bar of 11% and 81% for predicting no change", "least_change_taken_as_resolved": "22%"}}}, "density_g_per_cm3": {"mean": 9.341, "standard_error": 0.01, "cells": 6}, "youngs_modulus_gpa": null, "mean_coordination": {"mean": 12.5, "standard_error": 0.048, "cells": 6}, "mean_bond_length_angstrom": {"mean": 2.949, "standard_error": 0.002, "cells": 6}, "formation_energy_ev_per_atom": {"mean": 0.179, "standard_error": 0.003, "cells": 6}, "reuss_lower_bound_on_youngs_modulus_gpa": null, "neighbours": {"Ti": {"Ti": {"number": 5.673, "median_distance_angstrom": 2.933}, "W": {"number": 4.218, "median_distance_angstrom": 2.865}, "Zr": {"number": 2.786, "median_distance_angstrom": 3.093}}, "W": {"Ti": {"number": 6.263, "median_distance_angstrom": 2.865}, "W": {"number": 3.535, "median_distance_angstrom": 2.792}, "Zr": {"number": 2.646, "median_distance_angstrom": 3.092}}, "Zr": {"Ti": {"number": 7.583, "median_distance_angstrom": 3.093}, "W": {"number": 4.852, "median_distance_angstrom": 3.092}, "Zr": {"number": 2.667, "median_distance_angstrom": 3.284}}}, "notes_on_the_results": {"why_null": "Values of youngs_modulus_gpa and reuss_lower_bound_on_youngs_modulus_gpa that aren't known to be sound are left out.", "remarks": ["3 of the 6 melts showed Bragg peaks at first, and ended amorphous only when cooled again, faster."]}, "run_times": ["melt and quench on the learned potential PET-MAD-S 1.6 (with VASP's single points, to correct its pressure), 6 runs (100 atoms): 3,513 to 7,171 s each on 4 vCPUs (Intel Xeon).", "r²SCAN relaxation in VASP, 6 runs (100 atoms): 1,585 to 3,174 s each on 16 vCPUs (AMD EPYC, Intel Xeon).", "r²SCAN elastic constants in VASP, 6 runs (100 atoms): 1,882 to 4,157 s each on 16 vCPUs (AMD EPYC)."]}